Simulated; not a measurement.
{"formula": "SrPdP2O7", "space_group": "Imma", "property": "spin–orbit splittings at the band edges", "method": {"name": "r²SCAN with spin–orbit coupling", "program": "dft", "known_error": "In our tests on 11 semiconductors with no atom heavier than tellurium, r²SCAN's split-off energies were typically 5% under the measured ones (in Carrier and Wei, arXiv:cond-mat/0403409), while its gaps are usually too narrow, and its spin splittings have had only one test against measurement (Sakano et al., arXiv:1205.3005)."}, "notes": ["The bands, and so the gap, were made self-consistent with spin–orbit coupling, with no atom moved.", "The crystal has an inversion, which with time reversal keeps every level twofold, so no band's spins are split.", "Coordinates of k are in the reciprocal axes of the conventional cell."], "caution": "The crystal's structure or ground state is in some doubt; see the notes after the results.", "structure": {"cell": {"a": 5.973, "b": 13.434, "c": 7.449}, "sites": [["Sr", "4a", 0, 0, 0], ["Pd", "4c", 0.25, 0.25, 0.25], ["P", "8h", 0, 0.1437, 0.553], ["O", "4e", 0, 0.25, 0.6533], ["O", "8h", 0, 0.0629, 0.6891], ["O", "16j", 0.2147, 0.1416, 0.4372]], "relaxed_in": "r²SCAN", "starting_structure": "a calculated one from the Alexandria database"}, "values": {"r²SCAN_gap_without_the_coupling_eV": 0.93, "r²SCAN_gap_with_the_coupling_eV": 0.93, "valence_top_at": "zone-boundary point k = (0, 1, 0)", "conduction_bottom_at": "zone-boundary point k = (0, 0.5, 0.5)", "valence_spin_splitting_meV": 0, "valence_spin_splitting_coefficient_α_eV_Å": 0, "conduction_spin_splitting_meV": 0, "conduction_spin_splitting_coefficient_α_eV_Å": 0}, "ground_state": {"method": "r²SCAN", "program": "dft", "energy_above_hull_meV_per_atom": 0, "magnetic_order": "none"}, "notes_on_the_results": {"notes": ["Without the coupling, neither edge is a threefold level that lies clear of the other bands, so no split-off energy is given.", "The remaining notes are on the crystal's structure and ground state.", "In our tests on compounds of Rh, Ir, Pd, Pt or Au with oxygen or a halogen, so narrow a gap in r²SCAN was typically 45 to 65% narrower than HSE06's, which may itself be too wide."]}, "run_times": {"this_property": ["r²SCAN+SOC single point with band energies (22 atoms, 48 k-points, with a search for the band edges over many further k-points): 27 s on 16 vCPUs (AMD EPYC)."]}}